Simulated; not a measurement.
{"formula": "Ca2IrPd3Ge4", "space_group": "P-4m2", "property": "Mössbauer parameters", "of": {"nucleus": "193Ir"}, "method": {"name": "r²SCAN", "program": "dft", "known_error": "These runs use's own PAW data, which differ from the ground state's."}, "notes": ["Spin–orbit coupling is left out, which can move the gradients at and beside Ir. In our tests it moved some heavy elements' by next to nothing, and Bi's in Bi₂Se₃ by over half."], "values": {"sites": {"Ir": {"isomer_shift_mm_per_s": -0.31, "quadrupole_splitting_mm_per_s": -0.09, "Vzz_1e21_V_per_m2": -0.57, "asymmetry": 0, "Vzz_axis": "along c"}}}, "structure": {"cell": {"a": 4.143, "c": 10.708}, "sites": [["Ca", "2g", 0, 0.5, 0.2518], ["Ir", "1a", 0, 0, 0], ["Pd", "1b", 0.5, 0.5, 0], ["Pd", "2g", 0, 0.5, 0.6386], ["Ge", "1c", 0.5, 0.5, 0.5], ["Ge", "1d", 0, 0, 0.5], ["Ge", "2g", 0, 0.5, 0.8702]], "relaxed_in": "r²SCAN", "starting_structure": "a calculated one from the Alexandria database"}, "ground_state": {"method": "r²SCAN", "program": "dft", "energy_above_hull_meV_per_atom": 33, "magnetic_order": "none"}, "notes_on_the_results": {"notes": ["The parameters are for atoms at rest. Velocities are for the γ ray of 73 keV. The splitting has the sign of eQVzz, for the ground level's tabulated quadrupole moment Q of +751 mb (Stone, IAEA, INDC(NDS)-0833, 2021).", "At Ir, a coarser mesh of k-points changes the quadrupole splitting by 0.02 mm/s.", "By Löwdin's projections in the DFT code, Ir's d orbitals hold 8.10 electrons, and dxy + dx²−y² − (dxz + dyz)/2 − dz² is −0.14, with z along the axis of Vzz. These counts move charge from anions to cations, so they compare only between sites with like neighbours, and to about 0.03 electron. A positive imbalance makes Vzz more positive, but uneven p orbitals, which aren't counted, often outweigh it.", "The isomer shift is against Ir metal, from the density at the nucleus by a straight line that is fitted to the measured shifts of 7 sites. So few sites make the known error itself unsure, and five of them are complex ions, which we calculated in salts of our own choice."]}, "run_times": {"this_property": ["r²SCAN single point with electric field gradients (10 atoms, 2,250 k-points): 2.9 min on 4 vCPUs (Intel Xeon).", "r²SCAN single point with electric field gradients on a coarser k-mesh as a check (10 atoms, 968 k-points): 2.7 min on 4 vCPUs (Intel Xeon).", "r²SCAN single point (10 atoms, 486 k-points): 44 s on 4 vCPUs (AMD EPYC).", "Together these used 25 vCPU-minutes."]}}